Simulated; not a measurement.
{"formula": "BaMoO3(SeO3)", "space_group": "P2_1/c", "property": "surface energy and band edges", "of": {"face": "(0 1 0)", "termination": "half a plane of O, with O at 1.08 Å, Mo at 1.71 Å, half a plane of O at 1.81 Å and Se at 1.95 Å beneath it as cut"}, "method": {"name": "r²SCAN on a slab, with HSE06 for the band edges that are marked so", "program": "dft", "known_error": "In our tests on ten faces, ionisation energies were on average 0.4 eV off in HSE06 and 0.8 in r²SCAN, and up to 1.1 and 1.7 too low (MgO), and seven faces' affinities 0.3 and 0.4 eV off on average, and up to 0.9 and 1.2; the surface energy is untested."}, "notes": ["The cut isn't flat, but goes round some atoms.", "The cut breaks 15.2 Ba–O (2.77 to 3.35 Å) and 3.8 Se–O (1.70 Å) bonds per nm², for the two new faces together.", "The slab is bare and stoichiometric. A learned potential (PET-OMat) chose its cut and starting positions, from which r²SCAN relaxed it, with its middle held. A reconstruction may have been missed.", "The remaining notes are on the crystal's structure and ground state.", "In a wide-gap oxide of Ti, V, Nb, Ta, Mo or W, the gap in r²SCAN is typically 0 to 15% below the measured edge of absorption, by our tests."], "caution": "Some of these results are doubtful; see the notes after them.", "structure": {"cell": {"a": 6.274, "b": 10.217, "c": 8.399, "beta": 95.21}, "sites": [["Ba", "4e", 0.2335, 0.1906, 0.0124], ["Mo", "4e", 0.2731, 0.5793, 0.2319], ["Se", "4e", 0.2084, 0.6025, 0.8243], ["O", "4e", 0.0611, 0.0173, 0.2254], ["O", "4e", 0.0834, 0.7388, 0.7409], ["O", "4e", 0.1058, 0.6137, 0.0043], ["O", "4e", 0.3114, 0.088, 0.6982], ["O", "4e", 0.3163, 0.5894, 0.4414], ["O", "4e", 0.4927, 0.153, 0.3258]], "relaxed_in": "r²SCAN", "starting_structure": "a calculated one from the Materials Project", "slab": {"atoms": 108, "thickness_A": 30.7, "surface_cell": {"a": 6.27, "b": 8.4, "gamma": 95.2}}}, "values": {"surface_energy_J_per_m2": 0.4, "ionisation_energy_eV": 7.98, "electron_affinity_eV": 4.57, "ionisation_energy_hse06_eV": 8.65, "electron_affinity_hse06_eV": 4.23, "gap_at_face_eV": 3.42, "tensile_surface_stress_averaged_over_directions_N_per_m": 0.2, "outer_atoms_move_out_from_slab_middle_A": {"O": 0.05}}, "ground_state": {"method": "r²SCAN", "program": "dft", "energy_above_hull_meV_per_atom": 0, "magnetic_order": "none"}, "notes_on_the_results": {"notes": ["Relaxing forms new Se–O bonds of 1.64 Å in place of severed ones.", "It moves O atoms by up to 2.3 Å, so the values are of a face that has rearranged, and may no longer end as it was cut.", "Another cut of this face gives 0.5 J/m²."]}, "run_times": {"this_property": ["The learned potential PET-OMat, first guess at the structure, which DFT may not use (36 atoms): 12 s on 4 vCPUs (AMD EPYC).", "The learned potential PET-OMat, screening and relaxations of candidate slabs, 4 runs: from 1.8 min (at most 128 atoms, 1 face) to 18 min (at most 128 atoms, 14 faces) on 16 vCPUs, summing to 32 min.", "r²SCAN relaxation in a fixed cell, 9 runs (cell with vacuum): from 37 s (72 atoms, 6 k-points, 8 steps) to 2.9 min (180 atoms, 4 k-points, 9 steps) on 16 vCPUs (AMD EPYC), summing to 12 min.", "r²SCAN single point, 15 runs: from 11 s (36 atoms, 36 k-points) to 1.7 min (180 atoms, 4 k-points, cell with vacuum) on 16 vCPUs (AMD EPYC), summing to 9.6 min.", "r²SCAN single point (36 atoms, 24 k-points): 37 s on 4 vCPUs (AMD EPYC).", "r²SCAN single point with band energies, 4 runs (cell with vacuum): from 84 s (108 atoms, 12 k-points, bands at 20 k-points) to 3.9 min (180 atoms, 4 k-points, bands at 14 k-points) on 16 vCPUs (AMD EPYC), summing to 11 min.", "r²SCAN single point with band energies, 2 runs (36 atoms, 12 k-points, bands at 1 k-point): 25 to 29 s each on 4 vCPUs (AMD EPYC).", "HSE06 single point with band energies (36 atoms, 12 k-points, bands at 2 k-points): 31 s on 16 vCPUs (AMD EPYC).", "HSE06 single point, 4 runs (cell with vacuum): from 69 s (72 atoms, 2 k-points) to 4.6 min (108 atoms, 4 k-points) on 16 vCPUs (AMD EPYC), summing to 9.1 min.", "Together these used 20 vCPU-hours.", "These runs were for 5 cuts of its faces together."]}}